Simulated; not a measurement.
{"formula": "Np2H2IBr3", "space_group": "P3m1", "property": "relaxed structure and formation energy", "method": {"name": "r²SCAN+rVV10", "program": "dft", "known_error": "On compounds of Pa to Cm in our tests, with or without rVV10, it missed over 50 measured formation enthalpies by 0.07 to 0.08 eV per atom and 147 volumes by 2.2% on average."}, "notes": ["A learned potential took the relaxation's first steps, and DFT finished it. No distortion of lower symmetry was looked for, except any that an order of spins or orbitals brings, so the crystal may be unstable against one.", "The values with spin–orbit coupling rest on a further run, with no atom moved and the spins started along c. All the others leave it out. With Pa to Cm we haven't tested the coupling's effect on the formation energy against measurement, and it can differ much between functionals and between programs.", "The hull is built from a list of measured and predicted phases of these elements, in the same method. Most of those were relaxed by a learned potential and then loosely by DFT, which in a few left the potential's cell as it was.", "In our tests the cohesive energies of Th to Cm missed by up to 1 eV per atom.", "The formation energy leaves out zero-point energy, which matters with so much hydrogen.", "A label such as Np1 counts that element's sites, in the structure's order.", "Our list of phases has no other structure of this formula, so none was compared.", "A partly filled 5f shell has several states in r²SCAN, and a calculation can end in one that is up to 0.1 eV per atom above the lowest, with another gap and another ranking of the magnetic orders.", "The moments on neptunium are the spins alone, without the orbital moment, which opposes the spin and is usually as large or larger. The real moments on neptunium, and their order, may be quite different, or they may vanish.", "Neptunium has no stable isotope, so this crystal is radioactive.", "With spin–orbit coupling a gap in r²SCAN+rVV10 is usually too narrow, so it needn't be nearer the real one than the gap without.", "r²SCAN+rVV10 can choose the wrong magnetic order, or give one to a crystal that really has none."], "caution": "Some of these results are doubtful; see the notes after them.", "values": {"formation_energy_eV_per_atom": -1.469, "energy_above_hull_meV_per_atom": 0, "cohesive_energy_eV_per_atom": 4.02, "band_gap_eV": 1.68, "gap_is_direct": false, "least_direct_gap_eV": 1.71, "density_g_per_cm3": 7.04, "volume_Å3_per_atom": 24.86, "magnetic_order": "ferrimagnetic", "kind_of_order_is_decided_in_this_method": true, "net_moment_μB_per_formula_unit": 0.0, "formation_energy_with_spin_orbit_eV_per_atom": -1.411, "band_gap_with_spin_orbit_eV": 1.45, "dimensions_of_bonding": 2, "is_polar": true, "nearest_neighbours_Å": {"Np–H": 2.31, "Np–Br": 3.01, "H–I": 3.15}, "neighbours": {"Np1": "3 H at 2.31 Å, 3 Br at 3.01 Å and 3 I at 3.19 Å", "Np2": "3 H at 2.31 Å and 6 Br (3 at 3.01 and 3 at 3.02 Å)", "H1 and H2": "3 Np at 2.31 Å", "I": "3 H at 3.15 Å and 3 Np at 3.19 Å", "Br1, Br2 and Br3": "3 Np at 3.01 to 3.02 Å"}, "shortest_distances_of_other_pairs_Å": {"Np–Np": 4.0}, "lowest_mixture_of_other_formulas": [{"formula": "NpBr3", "space_group": "P6_3/m", "share_of_atoms": 0.5, "formation_energy_eV_per_atom": -1.952, "structure_is_from": "the Materials Project"}, {"formula": "NpHI2", "space_group": "R3m", "share_of_atoms": 0.25, "formation_energy_eV_per_atom": -1.223, "structure_is_from": "Alexandria"}, {"formula": "NpH3", "space_group": "Pm-3n", "share_of_atoms": 0.25, "formation_energy_eV_per_atom": -0.618, "structure_is_by_analogy": true}], "energy_above_that_mixture_meV_per_atom": -33}, "structure": {"cell": {"a": 3.995, "c": 14.386}, "sites": [["Np", "1a", 0, 0, 0], ["Np", "1a", 0, 0, 0.4839], ["H", "1b", "1/3", "2/3", 0.4838], ["H", "1c", "2/3", "1/3", 0.9959], ["I", "1b", "1/3", "2/3", 0.8472], ["Br", "1b", "1/3", "2/3", 0.1341], ["Br", "1c", "2/3", "1/3", 0.3489], ["Br", "1c", "2/3", "1/3", 0.6185]], "relaxed_in": "r²SCAN+rVV10", "before_relaxation": {"source": "a calculated one from the Open Quantum Materials Database", "space_group": "P3m1", "cell": {"a": 3.904, "c": 14.907}, "sites": [["Np", "1a", 0, 0, 0], ["Np", "1a", 0, 0, 0.4912], ["H", "1b", "1/3", "2/3", 0.4918], ["H", "1c", "2/3", "1/3", 0.9972], ["I", "1b", "1/3", "2/3", 0.8532], ["Br", "1b", "1/3", "2/3", 0.1311], ["Br", "1c", "2/3", "1/3", 0.3602], ["Br", "1c", "2/3", "1/3", 0.6225]]}}, "notes_on_the_results": {"notes": ["Through its 3 H, 3 I and 3 Br, Np1 shares faces with 6 Np. Through its 3 H and 6 Br, Np2 shares faces with 6 Np.", "The strongest bonds, judged by their lengths, form layers, and the shortest contact between those is Br–Br at 3.86 Å.", "The formation energy is relative to α-Np, H₂ molecules, solid I₂ and solid Br₂.", "Its opposed Np moments are equal, as in an antiferromagnet, and it counts as ferrimagnetic only because the cell that was calculated lacks the symmetry that relates their sites in the structure that is given.", "In its magnetic order, a distortion shifts atoms by up to 0.09 Å, which is averaged out in the structure that is given.", "The band gap runs from the top of the valence bands in the spin of the negative moments to the bottom of the conduction bands in the other. Its gap is called direct or indirect in the zone of the magnetic cell, which is 4 times as large as the crystal's primitive cell and folds its bands. r²SCAN puts the filled 5f levels of neptunium too high and the empty ones too low, so the real gap may be much wider than r²SCAN's, as it was by 1.5 to 2 eV in our tests of three dioxides.", "Its band edges weren't searched for again with spin–orbit coupling, so its gap with that may be too wide."]}, "run_times": {"relaxation_and_ground_state": ["The learned potential PET-OMat, first guess at the structure, which DFT may not use (8 atoms): 7 s on 4 vCPUs (AMD EPYC).", "r²SCAN+rVV10 single point, 6 runs (spin-polarised): from 60 s (8 atoms, 72 k-points, light settings) to 2.2 min (8 atoms, 72 k-points) on 4 vCPUs (Intel Xeon), summing to 9.9 min.", "r²SCAN+rVV10 single point, 12 runs (spin-polarised): from 39 s (16 atoms, 36 k-points, light settings) to 45 min (32 atoms, 48 k-points) on 16 vCPUs, summing to 1.8 h.", "r²SCAN+rVV10 relaxation, 7 runs (spin-polarised): from 70 s (8 atoms, 225 k-points, 2 steps) to 76 min (32 atoms, 12 k-points, 7 steps) on 16 vCPUs, summing to 2.0 h.", "r²SCAN+rVV10 relaxation, 4 runs (32 atoms, spin-polarised): from 37 min (48 k-points, 2 steps) to 85 min (72 k-points, 5 steps) on 32 vCPUs, summing to 3.8 h.", "r²SCAN+rVV10 relaxation, with its SCF unconverged, 3 runs (32 atoms, spin-polarised): from 11 min (12 k-points) to 23 min (72 k-points) on 16 vCPUs (Intel Xeon), summing to 52 min.", "r²SCAN+rVV10 single point with band energies, 4 runs (32 atoms, spin-polarised): from 16 min (9 k-points, bands at 12 k-points) to 70 min (48 k-points, bands at 40 k-points) on 16 vCPUs (Intel Xeon), summing to 2.9 h.", "r²SCAN+rVV10+SOC single point with band energies (32 atoms, 9 k-points, bands at 12 k-points): 37 min on 16 vCPUs (Intel Xeon).", "Together these used 253 vCPU-hours."]}}